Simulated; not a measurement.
{"formula": "GeVMoO6", "space_group": "Pc", "property": "Bader charges", "method": {"name": "r²SCAN+U (U = 1 eV on V and 2.7 eV on Mo), with Bader's analysis of the density", "program": "our DFT code", "known_error": "In our tests on over 100 crystals, our DFT code's and VASP's mean charges of an element differed by 0.01 e in the median, and by about 0.3 e at most, in perchlorates, where our DFT code's match a calculation with all the electrons."}, "notes": ["A Bader charge is not an oxidation state: in a salt it's usually smaller, and in an alloy it also counts how the atoms share the space.", "Our own script averages the atoms' charges, and gives any maximum of the density on a bond between two like atoms of a non-metal or metalloid to those atoms.", "The remaining notes are on the crystal's structure and ground state.", "The gap in r²SCAN+U may be too narrow, but a U on Mo or W can also open a gap in a crystal that is really a metal.", "r²SCAN+U can choose the wrong magnetic order, or give one to a crystal that really has none.", "A U can give moments to a compound with one d electron that really has none, as it does the metal SrVO₃, and VO₂, whose ions really pair.", "With a U, an order of the d orbitals can distort a crystal far more than it really does."], "structure": {"cell": {"a": 4.525, "b": 4.526, "c": 10.027, "beta": 116.26}, "sites": [["Ge", "2a", 0, 0.2483, 0], ["V", "2a", 0.3226, 0.2549, 0.3331], ["Mo", "2a", 0.6647, 0.2516, 0.6645], ["O", "2a", 0.0475, 0.4571, 0.843], ["O", "2a", 0.2899, 0.0378, 0.4919], ["O", "2a", 0.3537, 0.4352, 0.1621], ["O", "2a", 0.6463, 0.0575, 0.8391], ["O", "2a", 0.7045, 0.4502, 0.4959], ["O", "2a", 0.9787, 0.0583, 0.1631]], "relaxed_in": "r²SCAN+U (U = 1 eV on V and 2.7 eV on Mo)", "starting_structure": "a calculated one from the Alexandria database"}, "values": {"mean_charges_e": {"Ge": 2.56, "V": 2.23, "Mo": 2.45, "O": -1.21}, "mean_basin_volumes_Å3": {"Ge": 6.1, "V": 7.0, "Mo": 10.2, "O": 11.5}}, "ground_state": {"method": "r²SCAN+U", "program": "our DFT code", "energy_above_hull_meV_per_atom": 16, "magnetic_order": "antiferromagnetic"}, "notes_on_the_results": {"notes": ["The remaining notes are on the crystal's structure and ground state.", "The crystal's relaxation began in space group P4_2nm with 18 atoms in the primitive cell, and didn't keep that symmetry."]}, "run_times": {"this_property": ["Our DFT code, r²SCAN+U single point with Bader charges (18 atoms, 192 k-points, spin-polarised): 80 s on 16 vCPUs (AMD EPYC)."]}}